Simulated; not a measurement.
{"formula": "LaPt3Au9", "space_group": "C2/m", "property": "band gap", "method": {"name": "HSE06, without phonons or spin–orbit coupling", "program": "dft", "known_error": "In our tests HSE06 closed several narrow gaps, of up to 0.3 eV, and an optical one of 0.75 eV. A zero can also be false where the real crystal has a lower symmetry."}, "values": {"band_gap_eV": 0.0, "band_gap_with_spin_orbit_eV": null}, "structure": {"cell": {"a": 5.689, "b": 13.029, "c": 7.101, "beta": 112.06}, "sites": [["La", "2a", 0, 0, 0], ["Pt", "2c", 0, 0, 0.5], ["Pt", "4e", 0.25, 0.25, 0], ["Au", "2d", 0, 0.5, 0.5], ["Au", "8j", 0.1084, 0.3912, 0.2162], ["Au", "8j", 0.1531, 0.1716, 0.3374]], "relaxed_in": "r²SCAN", "starting_structure": "a calculated one from the Alexandria database"}, "ground_state": {"method": "r²SCAN", "program": "dft", "energy_above_hull_meV_per_atom": 49, "band_gap_eV": 0.0, "band_gap_with_spin_orbit_eV": 0.0, "magnetic_order": "none"}, "notes_on_the_results": {"notes": ["HSE06 with spin–orbit coupling wasn't run, since so plain a metal would have no gap with it either."]}, "run_times": {"this_property": ["HSE06 single point with band energies (13 atoms, 80 k-points, bands at 13 k-points): 44 s on 16 vCPUs (AMD EPYC)."]}}